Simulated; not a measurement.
{"formula": "TiTa4W3", "space_group": "Pmmm", "property": "surface energy and work function", "of": {"face": "(0 1 1)", "terminations": ["half a plane of TiTa, with TaW at 1.05 Å beneath it as cut", "half a plane of TiTa, with TaW at 1.05 Å beneath it as cut"]}, "method": {"name": "r²SCAN on a slab", "program": "dft", "known_error": "In our r²SCAN tests, work functions were 0.2 eV too low on average and up to 0.7 (37 faces of 16 crystals), and five elements' mean surface energies within 21% of measurement; compounds' are untested."}, "notes": ["The surface stress is rough: in our test on one face of a metal, it went from 0.8 to 1.9 N/m with the mesh and the thickness.", "The cut leaves half of one plane on each side, and a face that ends in a whole plane can have very different values.", "The cut breaks 24.1 Ta–W (2.80 to 2.84 Å), 12.1 Ta–Ta (3.20 to 3.28 Å), 12.1 Ti–Ta (2.80 to 2.85 Å), 6.0 Ti–W (3.21 Å) and 6.0 W–W (3.27 Å) bonds per nm², for the two new faces together.", "The slab's two sides end in the same planes, but their atoms may lie differently, so its energy and stress are their means, and any pair of numbers has one for each.", "The slab is bare and stoichiometric. A learned potential (PET-OMat) chose its cut and starting positions, from which r²SCAN relaxed it, with its middle held. A reconstruction may have been missed, and no other thickness was tried.", "The values leave out spin–orbit coupling."], "structure": {"cell": {"a": 3.232, "b": 4.577, "c": 9.171}, "sites": [["Ti", "1a", 0, 0, 0], ["Ta", "1f", 0.5, 0.5, 0], ["Ta", "1h", 0.5, 0.5, 0.5], ["Ta", "2s", 0.5, 0, 0.2563], ["W", "1c", 0, 0, 0.5], ["W", "2r", 0, 0.5, 0.2453]], "relaxed_in": "r²SCAN", "starting_structure": "a calculated one from the Alexandria database", "slab": {"atoms": 48, "thickness_A": 12.3, "surface_cell": {"a": 3.23, "b": 20.5, "gamma": 90.0}}}, "values": {"mean_surface_energy_J_per_m2": 3.1, "work_function_eV": [3.79, 3.77], "mean_tensile_surface_stress_averaged_over_directions_N_per_m": 2.4, "outer_atoms_move_out_from_slab_middle_A": [{"Ti": -0.13, "Ta": -0.2}, {"Ti": -0.08, "Ta": -0.24}]}, "ground_state": {"method": "r²SCAN", "program": "dft", "energy_above_hull_meV_per_atom": 22, "magnetic_order": "none"}, "notes_on_the_results": {"notes": ["Another cut of this face gives 3.06 J/m², as the mean of its two sides."]}, "run_times": {"this_property": ["The learned potential PET-OMat, first guess at the structure, which DFT may not use (8 atoms): 9 s on 4 vCPUs (Intel Xeon).", "The learned potential PET-OMat, screening and relaxations of candidate slabs, 3 runs (at most 112 atoms): from 21 s (1 face) to 2.1 min (12 faces) on 16 vCPUs (AMD EPYC), summing to 3.0 min.", "r²SCAN relaxation in a fixed cell, 2 runs (cell with vacuum, 5 steps): 1.7 min (16 atoms, 96 k-points) and 2.0 min (24 atoms, 48 k-points) on 4 vCPUs (Intel Xeon 6975P-C).", "r²SCAN relaxation in a fixed cell (24 atoms, 48 k-points, cell with vacuum, 7 steps): 6 s on one H100 GPU.", "r²SCAN single point, 6 runs: from 43 s (8 atoms, 1,530 k-points) to 4.8 min (24 atoms, 102 k-points, cell with vacuum) on 4 vCPUs (Intel Xeon), summing to 12 min.", "r²SCAN relaxation in a fixed cell (48 atoms, 24 k-points, cell with vacuum, 6 steps): 4.6 min on 16 vCPUs (Intel Xeon).", "r²SCAN single point, 2 runs: 25 s (16 atoms, 816 k-points) and 71 s (48 atoms, 51 k-points, cell with vacuum) on 16 vCPUs (AMD EPYC).", "Together these used 3.5 vCPU-hours and 6 s of an H100.", "These runs were for 4 cuts of its faces together."]}}